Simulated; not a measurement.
{"formula": "Ag6AmF12", "space_group": "P-1", "property": "electric field gradients and quadrupole couplings", "method": {"name": "r²SCAN", "program": "dft", "known_error": "In our tests on 74 crystals, none a known magnet or with a U, 83 quadrupole couplings lay typically 10% from the measured ones, but small ones can be far off, and in four salts with nearly degenerate d orbitals Fe's Mössbauer splittings were mostly 1.6 to 3 times too large."}, "notes": ["The gradients are for atoms at rest. Vzz is the tensor's principal value of largest size. A site's number counts its element's sites in the structure's order.", "Spin–orbit coupling is left out, which can move the gradients at and beside Am. In our tests it moved some heavy elements' by next to nothing, and Bi's in Bi₂Se₃ by over half.", "The gradients are those of the magnetic state, whose order, uneven filling of the orbitals or slight distortion can give a site a gradient or an asymmetry that the structure's symmetry forbids. Where it makes a site's atoms differ, the largest is given.", "The remaining notes are on the crystal's structure and ground state.", "Nearly all the compounds of Am from which the hull is built are copies of like elements' compounds, so a missing competing phase is likelier than usual.", "A partly filled 5f shell has several states in r²SCAN, and a calculation can end in one that is up to 0.1 eV per atom above the lowest, with another gap and another ranking of the magnetic orders. An order of the 5f electrons can distort a crystal far more here than it really does: in our tests it strained a cubic one by 3.5%. In our tests against measurement, r²SCAN bound trivalent americium too weakly, by about 0.8 eV for each Am atom, and tetravalent by 0.4. So it can make americium divalent where it really isn't.", "The ground state's moments on americium are the spins alone, without the orbital moments that spin–orbit coupling brings. In trivalent americium, the usual kind, the orbital moment cancels the spin, so americium may really have no moment.", "r²SCAN puts the filled 5f levels of americium too high and the empty ones too low, so the real gap may be much wider than r²SCAN's, as it was by 1.5 to 2 eV in our tests of three dioxides.", "r²SCAN can choose the wrong magnetic order, or give one to a crystal that really has none."], "caution": "The crystal's structure or ground state is in some doubt; see the notes after the results.", "structure": {"cell": {"a": 6.75, "b": 6.771, "c": 6.923, "alpha": 100.95, "beta": 101.02, "gamma": 97.53}, "sites": [["Ag", "2i", 0.1398, 0.3134, 0.5957], ["Ag", "2i", 0.3321, 0.6038, 0.1471], ["Ag", "2i", 0.3916, 0.8449, 0.6627], ["Am", "1a", 0, 0, 0], ["F", "2i", 0.0319, 0.9146, 0.6783], ["F", "2i", 0.0888, 0.3051, 0.979], ["F", "2i", 0.1481, 0.5965, 0.3938], ["F", "2i", 0.3145, 0.9755, 0.0931], ["F", "2i", 0.3492, 0.5629, 0.8127], ["F", "2i", 0.403, 0.1778, 0.5899]], "relaxed_in": "r²SCAN", "starting_structure": "a guess, made by putting other elements into another crystal's structure, with its cell estimated from like compounds, by learned potentials and a fit to DFT's volumes"}, "values": {"sites": {"Ag1": {"Vzz_1e21_V_per_m2": -8.94, "asymmetry": 0.44, "Vzz_axis": "at 86° to its shortest bond (to F)"}, "Ag2": {"Vzz_1e21_V_per_m2": 4.3, "asymmetry": 0.71, "Vzz_axis": "at 81° to its shortest bond (to F)"}, "Ag3": {"Vzz_1e21_V_per_m2": -3.46, "asymmetry": 0.5, "Vzz_axis": "at 25° to its shortest bond (to F)"}, "Am": {"Vzz_1e21_V_per_m2": null}, "F1": {"Vzz_1e21_V_per_m2": 5.98, "asymmetry": 0.36}, "F2": {"Vzz_1e21_V_per_m2": 6.51, "asymmetry": 0.17}, "F3": {"Vzz_1e21_V_per_m2": 9.74, "asymmetry": 0.08}, "F4": {"Vzz_1e21_V_per_m2": 6.33, "asymmetry": 0.33}, "F5": {"Vzz_1e21_V_per_m2": 6.64, "asymmetry": 0.67}, "F6": {"Vzz_1e21_V_per_m2": 8.61, "asymmetry": 0.14}}}, "ground_state": {"method": "r²SCAN", "program": "dft", "energy_above_hull_meV_per_atom": 29, "magnetic_order": "antiferromagnetic", "kind_of_order_is_decided_in_this_method": false}, "notes_on_the_results": {"notes": ["In 10²¹ V/m², Vzz comes out as +18.3 (asymmetry 0.76) at Am. That isn't given as a value, since the f shell may be partly filled, and this calculation can't be relied on for which of its orbitals are filled.", "By Löwdin's projections, Ag1's d orbitals hold 9.48 electrons, and dxy + dx²−y² − (dxz + dyz)/2 − dz² is −0.45, with z along the axis of Vzz; Ag2's d orbitals hold 9.85 electrons, and dxy + dx²−y² − (dxz + dyz)/2 − dz² is −0.06, with z along the axis of Vzz; Ag3's d orbitals hold 9.88 electrons, and dxy + dx²−y² − (dxz + dyz)/2 − dz² is +0.03, with z along the axis of Vzz. These counts move charge from anions to cations, so they compare only between sites with like neighbours, and to about 0.03 electron. A positive imbalance makes Vzz more positive, but uneven p orbitals, which aren't counted, often outweigh it.", "The remaining notes are on the crystal's structure and ground state.", "The crystal's relaxation began in space group R-3 with 19 atoms in the primitive cell, and didn't keep that symmetry.", "The magnetic order is undecided, since the states that were compared may fill their orbitals differently.", "Against the structure on which the magnetic orders were first compared, the lowest one's relaxation strains the crystal by up to 2.7% and shifts atoms by up to 0.29 Å.", "The ground state's band edges weren't searched for again with spin–orbit coupling, so its gap with that may be too wide."]}, "run_times": {"this_property": ["r²SCAN single point with electric field gradients (38 atoms, 216 k-points, spin-polarised): 5.6 min on 16 vCPUs (Intel Xeon).", "r²SCAN single point (38 atoms, 216 k-points, spin-polarised): 19 min on 16 vCPUs (AMD EPYC).", "Together these used 6.5 vCPU-hours."]}}